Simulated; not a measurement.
{"formula": "Ca2GaGe", "space_group": "Amm2", "property": "electric field gradients and quadrupole couplings", "method": {"name": "r²SCAN", "program": "dft", "known_error": "In our tests on 74 crystals, 83 quadrupole couplings of various elements lay typically 10% from the measured ones, and within 25% four times in five, though small ones can be far off."}, "notes": ["The gradients are for atoms at rest. Vzz is the tensor's principal value of largest size. A coupling is the size of eQVzz/h, for the isotope's tabulated quadrupole moment Q (Stone, IAEA, INDC(NDS)-0833, 2021). A site's number counts its element's sites in the structure's order."], "caution": "Some of these results are doubtful; see the notes after them.", "structure": {"cell": {"a": 4.132, "b": 4.445, "c": 11.043}, "sites": [["Ca", "2a", 0, 0, 0], ["Ca", "2b", 0.5, 0, 0.2793], ["Ga", "2a", 0, 0, 0.7082], ["Ge", "2b", 0.5, 0, 0.5674]], "relaxed_in": "r²SCAN", "starting_structure": "a calculated one, made by putting other elements into a structure from the Materials Project or the Crystallography Open Database and relaxing it with the learned potential PET-OMat"}, "values": {"sites": {"Ca1": {"Vzz_1e21_V_per_m2": 0.37, "asymmetry": 0.73, "isotope": "43Ca", "quadrupole_coupling_size_MHz": 0.365, "highest_NQR_line_MHz": 0.074}, "Ca2": {"Vzz_1e21_V_per_m2": 1.14, "asymmetry": 0.59, "isotope": "43Ca", "quadrupole_coupling_size_MHz": 1.12, "highest_NQR_line_MHz": 0.232}, "Ga": {"Vzz_1e21_V_per_m2": -3.0, "asymmetry": 0.06, "Vzz_axis": "along c", "isotope": "69Ga", "quadrupole_coupling_size_MHz": 12.4, "highest_NQR_line_MHz": 6.2}, "Ge": {"Vzz_1e21_V_per_m2": -3.87, "asymmetry": 0.93, "isotope": "73Ge", "quadrupole_coupling_size_MHz": 18.3, "highest_NQR_line_MHz": 2.83}}}, "ground_state": {"method": "r²SCAN", "program": "dft", "energy_above_hull_meV_per_atom": 0, "magnetic_order": "none"}, "notes_on_the_results": {"notes": ["By Löwdin's projections, Ga's p orbital along the axis of Vzz holds 0.91 electrons, and the two across it 0.81 each on average. These counts move charge from anions to cations, so they compare only between sites with like neighbours, and to about 0.03 electron. In our tests an imbalance of under 0.2 electron followed the gradient poorly.", "At Ca1, Ca2 and Ge, a coarser mesh of k-points may change the gradient by up to a quarter, or by 0.04 × 10²¹ V/m² where it is small.", "Where the asymmetry is near 1, Vzz's sign and axis say little."]}, "run_times": {"this_property": ["r²SCAN single point with electric field gradients, 2 runs (4 atoms): 18 s (3,960 k-points) and 40 s (10,240 k-points) on 16 vCPUs (AMD EPYC).", "r²SCAN single point (4 atoms, 2,048 k-points): 50 s on 4 vCPUs (AMD EPYC).", "Together these used 19 vCPU-minutes."]}}